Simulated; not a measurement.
{"formula": "AgAl2O2(PO4)", "space_group": "C2/c", "property": "band gap under pressure", "method": {"name": "r²SCAN, from cells of slightly less and more volume with the shape and atoms relaxed, at 0 K", "program": "dft", "known_error": "In our tests of r²SCAN on nine mostly stiff crystals without moments, the gap's dE/d ln V was on average 1.0 eV from the measured one and its dE/dP 7 meV per GPa, though a soft crystal's error per GPa can be many times that."}, "notes": ["The remaining notes are on the crystal's structure and ground state.", "r²SCAN puts Cu's and Ag's filled d levels too high, so such a compound's gap is typically 0.8 to 1.5 eV too narrow, and can close."], "caution": "Some of these results are doubtful; see the notes after them.", "structure": {"cell": {"a": 8.446, "b": 10.859, "c": 5.694, "beta": 113.92}, "sites": [["Ag", "4e", 0, 0.1016, 0.25], ["Al", "8f", 0.1278, 0.4224, 0.1531], ["P", "4e", 0, 0.8032, 0.25], ["O", "8f", 0.0831, 0.2733, 0.9942], ["O", "8f", 0.1242, 0.4486, 0.4607], ["O", "8f", 0.1344, 0.1106, 0.7147]], "relaxed_in": "r²SCAN", "starting_structure": "a calculated one from the Alexandria database"}, "values": {"gap_slope_with_pressure_meV_per_GPa": 21.9, "gap_slope_with_log_volume_eV": -2.4, "least_direct_gap_slope_with_log_volume_eV": -1.57, "hydrostatic_bulk_modulus_GPa": 110}, "ground_state": {"method": "r²SCAN", "program": "dft", "energy_above_hull_meV_per_atom": 78, "band_gap_eV": 3.29, "magnetic_order": "none"}, "notes_on_the_results": {"notes": ["With 2% less and more volume (steps of 0.02 in ln V), and the shape and atoms relaxed, the pressure changes by +2.25 and −2.13 GPa, which is a bulk modulus of 110 GPa. Each 1% of volume changes a by 0.17%, b by 0.55% and c by 0.19%, and the angles too.", "The r²SCAN gap changes by +50 meV when squeezed and by −46 meV when stretched, so dE/d ln V is −2.40 eV and dE/dP is 21.9 meV per GPa.", "The least direct gap changes by +32 meV when squeezed and by −31 meV when stretched, so its dE/d ln V is −1.57 eV and its dE/dP is 14.3 meV per GPa.", "Its elastic constants didn't settle whether the structure is mechanically stable, and these results are for it with its symmetry kept."]}, "run_times": {"this_property": ["r²SCAN relaxation in a fixed cell, 7 runs (20 atoms, 175 k-points): from 12 s (2 steps) to 23 s (6 steps) on 16 vCPUs, summing to 2.1 min.", "r²SCAN single point with band energies, 3 runs (20 atoms, 36 k-points, bands at 45 k-points): 4 to 15 s each on 16 vCPUs, summing to 23 s.", "Together these used 39 vCPU-minutes."]}}